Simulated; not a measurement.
{"formula": "Rh2AgB", "space_group": "R3m", "property": "plasma frequency and Fermi velocity", "method": {"name": "r²SCAN", "program": "The DFT code and BoltzTraP2 26.3.1", "known_error": "In our tests on 28 metals, its plasma frequencies missed the measured ones by 13% in the median and were mostly too high, most of all in the magnets Fe and FeSn, at 1.7 and 2.6 times the measured."}, "notes": ["BoltzTraP2 interpolated the bands from 494 irreducible k-points. The sums over the Fermi surface are at 300 K, without spin–orbit coupling. The plasma frequency is Drude's, unscreened. All electrons are taken to have one mean free path λ, which isn't calculated. Correlations that make electrons heavier are left out."], "values": {"plasma_frequency_eV": 6.08, "rms_fermi_velocity_1e5_m_per_s": 6.22, "resistivity_times_mean_free_path_1e-16_ohm_m2": 8.96, "lowest_plasma_frequency_eV": 5.85, "highest_plasma_frequency_eV": 6.19, "resistivity_times_mean_free_path_along_best_axis_1e-16_ohm_m2": 7.82, "resistivity_times_mean_free_path_along_worst_axis_1e-16_ohm_m2": 12.6}, "structure": {"cell": {"a": 2.877, "c": 21.877}, "sites": [["Rh", "3a", 0, 0, 0], ["Rh", "3a", 0, 0, 0.2156], ["Ag", "3a", 0, 0, 0.4416], ["B", "3a", 0, 0, 0.6075]], "relaxed_in": "r²SCAN", "starting_structure": "a calculated one from the Alexandria database"}, "ground_state": {"method": "r²SCAN", "program": "dft", "energy_above_hull_meV_per_atom": 82, "magnetic_order": "none"}, "notes_on_the_results": {"notes": ["The plasma frequency is 6.19 eV in the ab plane and 5.85 along c, with a root mean square of 6.08. On their own k-mesh, these sums have 0.48 states per eV and atom at the Fermi level.", "The resistivity times λ is 7.82 × 10⁻¹⁶ Ω m² in the ab plane and 12.6 along c, with a harmonic mean of 8.96."]}, "run_times": {"this_property": ["r²SCAN single point with band energies, 3 runs (4 atoms, 1,024 k-points): from 18 s (bands at 320 k-points) to 24 s (bands at 494 k-points) on 4 vCPUs (Intel Xeon), summing to 61 s.", "BoltzTraP2, band interpolation and Boltzmann transport, 2 runs (4 atoms, 5 bands): 11 s (494 irreducible k-points) and 13 s (169 irreducible k-points) on 4 vCPUs (AMD EPYC).", "Together these used 5.7 vCPU-minutes."]}}